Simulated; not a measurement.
{"formula": "SmCuP2", "space_group": "I4/mmm", "property": "optical response and colour of a metal", "method": {"name": "r²SCAN", "program": "our DFT code", "known_error": "In our tests on 21 metals, its reflectance near 633 nm missed the measured one by 4 percentage points in the median, but by 19 to 28 in copper, TiN and AuAl₂, and in an earlier test by 38 in VN."}, "notes": ["The spectrum is that of independent particles, without local fields or spin–orbit coupling. The free electrons' damping isn't calculated, but taken as 0.1 eV. The transitions between bands are smeared by 0.1 eV, and their lifetimes, which would smooth peaks and dips, are left out.", "A reflectance is a flat surface's at normal incidence, and the colour is that of its mirror reflection in daylight. They and ε are means over polarisations. The film is free-standing and has that mean ε, and the sunlight is AM1.5G. The sphere is far smaller than the wavelength, and a value for a range is a mean over photon energy. The dip is the lowest clear local minimum from 390 to 750 nm, and its place is only rough.", "r²SCAN puts the filled d bands of Cu too high, so any transitions from them begin too low, in a true metal by some tenths of an eV. The 4f electrons of Sm are held in the core, so every transition from or to them is missing.", "The lowest plasmon is taken as the first energy at which ε₁ rises through zero with an ε₂ under 2, or under 5 if that zero is sharp. The strongest peak of energy loss can lie far higher. Over 8 eV ε₁ often grazes zero, so the plasmon can be many eV wide, and another zero could have counted. Its energy hasn't been tested against measurement.", "The remaining notes are on the crystal's structure and ground state.", "A real form can lie above another if it is made at high pressure or temperature. DFT can also misrank two forms, as r²SCAN puts rutile above anatase, and hcp Co above bcc.", "Sm is calculated as trivalent, with its 4f electrons held in the core, so their moment and levels are left out. Its PAW file is pslibrary's, regenerated with an added f projector that was set by agreement with VASP."], "structure": {"cell": {"a": 3.766, "c": 19.848}, "sites": [["Sm", "4e", 0, 0, 0.116], ["Cu", "4d", 0, 0.5, 0.25], ["P", "4c", 0, 0.5, 0], ["P", "4e", 0, 0, 0.3232]], "relaxed_in": "r²SCAN", "starting_structure": "a calculated one from the Materials Project"}, "values": {"unscreened_plasma_energy_of_free_electrons_eV": 4.97, "least_unscreened_plasma_energy_over_polarisations_eV": 1.29, "polarisation_of_plasmon_and_onset": "across c", "lowest_plasmon_eV": 17.26, "interband_onset_eV": null, "reflectance_percent": {"450 nm": 40, "550 nm": 43, "633 nm": 49, "650 nm": 49}, "permittivity_at_633_nm": {"ε1": 2.1, "ε2": 14}, "dip_in_reflectance": {"wavelength_nm": 420, "reflectance_percent": 39}, "interband_ε2": {"0.5 eV": 17, "0.75 eV": 21, "1 eV": 15, "1.25 eV": 11, "1.5 eV": 12, "2 eV": 14, "3 eV": 11, "5 eV": 8.5}, "colour_CIELAB": {"L*": 72, "a*": 4, "b*": 4, "C*": 6}, "sunlight_absorbed_by_an_opaque_piece_percent": 48, "daylight_through_a_10_nm_film_percent": 35, "width_of_hyperbolic_range_eV": 0.45, "absorption_of_a_small_sphere_in_water_um2_per_um3": {"400 to 700 nm": 16, "700 to 1350 nm": 6.3}, "mean_interband_ε2_from_800_to_2500_nm": 15}, "ground_state": {"method": "r²SCAN", "program": "our DFT code", "energy_above_hull_meV_per_atom": 37, "magnetic_order_without_4f_moments": "none"}, "notes_on_the_results": {"notes": ["The free electrons' plasma energy is 4.97 eV (6.0 across c and 1.3 along c). The plasmon is given for light polarised across c, where the crystal conducts best. That polarisation's ε₁ first rises through zero at 2.24 eV, but with an ε₂ of 11 that is too damped to count as a plasmon. The lowest zero that is sharp, or has little loss, is the plasmon at 17.26 eV.", "Up to 8 eV, the mean ε₂ of the transitions between bands has local peaks of 23 at 0.8 eV, 15 at 1.8 eV and 13 at 4.0 eV. For light polarised across c, the ε₂ of the transitions between bands is already over 1 at 0.3 eV, the lowest energy that is looked at, so no onset is given. A clear window, in which it stays under 1 just above the plasmon, is looked for only where the plasmon lies under 5 eV.", "At 633 nm, by axis, ε is −2.3 + 15i across c and 11 + 14i along c. Depending on the polarisation, it reflects 52% across c and 42% along c, a contrast of 10 points.", "The absorption of a small sphere of it in water has no strong, clear peak between 0.5 and 5 eV, but rises to 55 μm² per μm³ by 5 eV. The sphere's plasmon needs ε₁ near −3.5 and a small ε₂.", "From 0.3 eV, the lowest energy that is looked at, to 0.75 eV the crystal is hyperbolic: ε₁ is negative for one polarisation and positive for another, and in both larger in size than ε₂. The loss matters least at 0.41 eV, where ε is −167 + 70i across c and 16 + 8.9i along c. Its upper end is set by the negative ε₁, and just beyond it ε is −35 + 36i across c. The next widest such range is from 0.89 to 1.19 eV.", "The remaining notes are on the crystal's structure and ground state.", "The crystal lies 37 meV per atom above another structure of this formula, one built by analogy in space group Pnma."]}, "run_times": {"this_property": ["Our DFT code, r²SCAN single point with independent-particle optics (8 atoms, 512 k-points, 52 empty bands): 11 min on 4 vCPUs (AMD EPYC)."]}}